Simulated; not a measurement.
{"formula": "Ti2CuZn3", "space_group": "Pmm2", "property": "Bader charges", "method": {"name": "r²SCAN, with Bader's analysis of the density", "program": "our DFT code", "known_error": "In our tests on over 100 crystals, our DFT code's and VASP's mean charges of an element differed by 0.01 e in the median, and by about 0.3 e at most, in perchlorates, where our DFT code's match a calculation with all the electrons."}, "notes": ["Sites are numbered by element in the order of the structure's list, and are given only where an element's atoms differ by 0.05 e or more.", "A Bader charge is not an oxidation state: in a salt it's usually smaller, and in an alloy it also counts how the atoms share the space.", "Our own script averages the atoms' charges, and gives any maximum of the density on a bond between two like atoms of a non-metal or metalloid to those atoms.", "Electrons between the atoms, as in an electride, count as an atom's unless the density has a maximum there.", "The remaining notes are on the crystal's structure and ground state.", "r²SCAN can give a metal moments that are too large, or that the real one lacks, and can choose the wrong order."], "caution": "The crystal's structure or ground state is in some doubt; see the notes after the results.", "values": {"mean_charges_e": {"Ti": 1.24, "Cu": -0.75, "Zn": -0.58}, "charges_of_unlike_sites_e": {"Zn1": -0.54, "Zn2": -0.6, "Zn3": -0.59}, "mean_basin_volumes_Å3": {"Ti": 11.4, "Cu": 15.8, "Zn": 16.2}}, "structure": {"cell": {"a": 2.842, "b": 4.209, "c": 7.296}, "sites": [["Ti", "1a", 0, 0, 0], ["Ti", "1b", 0, 0.5, 0.4811], ["Cu", "1c", 0.5, 0, 0.324], ["Zn", "1c", 0.5, 0, 0.6549], ["Zn", "1d", 0.5, 0.5, 0.158], ["Zn", "1d", 0.5, 0.5, 0.8226]], "relaxed_in": "r²SCAN", "starting_structure": "a calculated one from the Alexandria database"}, "ground_state": {"method": "r²SCAN", "program": "our DFT code", "energy_above_hull_meV_per_atom": 55, "magnetic_order": "ferrimagnetic", "kind_of_order_is_decided_in_this_method": false}, "notes_on_the_results": {"notes": ["The remaining notes are on the crystal's structure and ground state.", "The magnetic order is undecided, since the lowest states are too close to rank with confidence."]}, "run_times": {"this_property": ["Our DFT code, r²SCAN single point with Bader charges (24 atoms, 280 k-points, spin-polarised): 3.6 min on 16 vCPUs (AMD EPYC)."]}}